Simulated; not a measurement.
{"formula": "La6Au2Al", "space_group": "Immm", "property": "core-level shift in X-ray photoemission", "of": {"line": "Al 2p", "reference": "aluminium, in space group 225"}, "method": {"name": "r²SCAN without spin–orbit coupling, with a core electron lifted to the Fermi level on one atom in a supercell of 36 atoms, and the valence electrons relaxed (ΔSCF). Our own script subtracts the reference crystal's result", "program": "VASP 6.6.1", "known_error": "In our tests on 43 lines of metals it missed the measured shifts by 0.3 eV on average, and Pd's and Pt's in intermetallics were about 0.6 too high."}, "notes": ["The sites of Al are numbered as the structure lists them, and a value without a site is the mean over its atoms.", "A positive shift is a higher binding energy than the reference's. The initial-state part is from the level's depth in the ground state, and the screening part is positive where the hole is screened less well than in the reference. Satellites, vibrations and surfaces are left out.", "The level's depth is from the crystal's own cell, and the screening part from two runs of the supercell with the same settings, with the hole and without. There the hole's atom is a species of its own, and the others may have softer PAW files.", "The reference was calculated at its measured structure."], "caution": "The crystal's structure or ground state is in some doubt; see the notes after the results.", "structure": {"cell": {"a": 10.574, "b": 10.026, "c": 10.788}, "sites": [["La", "8l", 0, 0.2004, 0.1574], ["La", "8m", 0.3135, 0, 0.2499], ["La", "8n", 0.3347, 0.2803, 0], ["Au", "4e", 0.1846, 0, 0], ["Au", "4i", 0, 0, 0.3623], ["Al", "2b", 0, 0.5, 0.5], ["Al", "2d", 0.5, 0, 0.5]], "relaxed_in": "r²SCAN", "starting_structure": "a guess, made by putting other elements into a known structure and scaling its cell"}, "values": {"binding_energy_from_the_fermi_level_eV": 71.76, "binding_energy_shift_eV": -0.94, "initial_state_part_eV": -0.78, "screening_part_eV": -0.16, "binding_energy_from_the_fermi_level_by_site_eV": {"Al1": 71.81, "Al2": 71.71}, "binding_energy_shift_by_site_eV": {"Al1": -0.89, "Al2": -0.99}, "initial_state_part_by_site_eV": {"Al1": -0.68, "Al2": -0.87}, "screening_part_by_site_eV": {"Al1": -0.2, "Al2": -0.12}, "counted_from": "the Fermi level", "reference_counted_from": "the Fermi level"}, "ground_state": {"method": "r²SCAN", "program": "our DFT code", "energy_above_hull_meV_per_atom": 66, "magnetic_order": "none"}, "notes_on_the_results": {"notes": ["The remaining notes are on the crystal's structure and ground state.", "The crystal's relaxation moved far from the starting structure."]}, "run_times": {"this_property": ["VASP, r²SCAN ground state with its core levels, 2 runs: 12 s (1 atom, 23×23×23 k-mesh) and 25 min (18 atoms, 192 k-points) on 16 vCPUs (AMD EPYC).", "VASP, r²SCAN ΔSCF core-level binding energy from a ground state and a core-hole run, 3 runs: from 77 s (27 atoms, 4×4×4 k-mesh) to 9.7 min (36 atoms, 3×3×3 k-mesh) on 16 vCPUs (AMD EPYC), summing to 17 min.", "Together these used 11 vCPU-hours.", "Its runs, timed or not, include those on its reference."]}}